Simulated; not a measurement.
{"formula": "Ba2Zn6Si3", "space_group": "P-62m", "property": "orbital make-up of the electronic states", "method": {"name": "r²SCAN, with Löwdin's projections of the states", "program": "our DFT code", "known_error": "In our tests on 61 crystals, our DFT code and VASP agreed within 0.05 eV on a centre and 1 point on a share nine times in ten, but another choice of orbitals often changes a share by 10 to 60% of itself, and typically moves a centre by 0.1 eV, or by 0.3 for an early metal's d and 0.7 for a metal's p."}, "notes": ["Our DFT code projects the states on free atoms' orbitals, made orthogonal by Löwdin's method, and our own script averages over energy, so counts and shares are approximate.", "A shell's centre is the mean energy of the middle 80% of its filled states, over all its element's atoms, and its marks are the means around their 10% and 90% points. Its count includes its share of the bonds, so a formally empty shell has one too.", "In our tests against measurement (in arXiv:1505.05245 and arXiv:2007.11150), r²SCAN put the d states of Zn and Cd 1.6 to 3.2 eV too high.", "Energies are from the Fermi level, and states are counted down to −17 eV. A shell may have gaps between its marks, so its centre is a mean and needn't be a level. Weight in a distant band can pull a mark far out, and the centre too.", "Densities of states are of both spins, and are converged to about 5%, except beside narrow peaks and in dips. Those at the Fermi level are averaged over about 0.1 eV, so beside a steep edge they take in its tail.", "The rest of the states lies in shells that aren't named, such as most elements' outer s, or in no orbital, as between the atoms. Most metals' empty p shells aren't projected on, so their neighbours' counts and shares take in part of that weight.", "The empty d shell of Ba is projected on for the shares, and not for the counts.", "The d shell of Ba is wide enough to take in part of the neighbours' states, so its weight at the Fermi level can be too high.", "These states are calculated without spin–orbit coupling, which would split Ba 5p."], "values": {"filled_shells": {"Ba 5p": {"electrons_per_atom": 6.0, "centre_eV": -13.5, "lower_mark_eV": -13.7, "upper_mark_eV": -12.3}, "Zn 3d": {"electrons_per_atom": 10.0, "centre_eV": -7.53, "lower_mark_eV": -7.9, "upper_mark_eV": -7.1}, "Si 3p": {"electrons_per_atom": 4.1, "centre_eV": -2.61, "lower_mark_eV": -6.3, "upper_mark_eV": -0.9}}, "states_at_the_fermi_level_per_eV_per_atom": 0.24, "mean_states_per_eV_per_atom_in_ranges_from_the_fermi_level": {"−1.5 to 0 eV": 0.36, "−0.3 to 0 eV": 0.2, "0 to 0.3 eV": 0.26, "0 to 1.5 eV": 0.25}, "shares_at_the_fermi_level_percent": {"Ba 5d": 43, "Si 3p": 20, "Zn 3d": 1, "the rest": 36}, "states_at_the_fermi_level_per_eV_per_atom_of_its_element": {"Ba 5d": 0.56, "Zn 3d": 0.006, "Si 3p": 0.18}}, "structure": {"cell": {"a": 7.846, "c": 4.283}, "sites": [["Ba", "2c", "1/3", "2/3", 0], ["Zn", "3f", 0.1844, 0, 0], ["Zn", "3g", 0.7057, 0, 0.5], ["Si", "3g", 0.3468, 0, 0.5]], "relaxed_in": "r²SCAN", "starting_structure": "a calculated one from the Open Quantum Materials Database"}, "ground_state": {"method": "r²SCAN", "program": "our DFT code", "energy_above_hull_meV_per_atom": 49, "magnetic_order": "none"}, "notes_on_the_results": {"notes": ["Within 1.5 eV of the Fermi level the density of states, per eV and atom and averaged over about 0.1 eV, is highest (0.51) at the lower end of that range. Within 1.5 eV of the Fermi level it is lowest (0.15) at +0.75 eV."]}, "run_times": {"this_property": ["Our DFT code, r²SCAN single point with density of states, 2 runs (11 atoms, 288 k-points, 1,500-point k-mesh for the density of states): 25 to 27 s each on 16 vCPUs (AMD EPYC).", "Of these, the runs added for the analysis of the shells (methods run: r²SCAN) used 7.2 vCPU-minutes.", "Of these, the runs added for the analysis of the Fermi level (methods run: r²SCAN) used 6.7 vCPU-minutes.", "A calculation may also rest on runs that weren't added for it."]}}